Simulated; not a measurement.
{"property": "capture of carriers at a defect's level", "host": "zinc-blende GaAs", "formula": "GaAs", "space_group": "F-43m", "defect": "As on a site of Ga next to a vacancy of Ga", "symbol": "As_Ga–v_Ga", "level": "(+1/0)", "series": ["Capture at the levels of As_Ga–v_Ga in zinc-blende GaAs", "Capture at the (+1/0) level of As_Ga in zinc-blende GaAs, alone and with a neighbouring defect", "Capture at the (+1/0) level of v_Ga in zinc-blende GaAs, alone and with a neighbouring defect"], "method": "Every value is calculated by DFT, and not measured, in our plane-wave PAW DFT code. Each is under its method's name: the screened hybrid HSE06; DD-r²SCAN, which is r²SCAN with a share of 1/ε∞ = 0.086 of unscreened exact exchange; the middle-range hybrid HISS; or plain r²SCAN, whose gap is too narrow. The cell has 216 sites, on r²SCAN's lattice, with one mean-value k-point and smooth cutoffs centred on 300 eV (HSE06 and HISS) and 360 eV (DD-r²SCAN and r²SCAN). The defect's runs and the band edges take large frozen cores for As. Each charge's start came from a search of many sites, shapes and spins in r²SCAN and HSE06, on an earlier build. HSE06 relaxed those starts. To find two states that a downhill path joins, one charge's structure is then given the other charge and relaxed. Each method relaxed both states at those spins, and followed each along the line through the minima, with closed shells kept unpolarised. Lower electronic states were searched for at both minima's structures, and not at the other points. The points take a looser SCF tolerance than the default, which moved a test's energy by under 0.2 meV. Where the carrier leaves its orbital on the defect, the difference of the two curves is extended as a straight line. Levels have Kumagai and Oba's correction (Phys. Rev. B 89, 195205), and count from that method's own band edges. The ions beyond the cell are added, as a second vibration that a point charge displaces, to the relaxation energies, Huang–Rhys factors, light, barriers and cross-sections. Cross-sections follow Alkauskas, Yan and Van de Walle (Phys. Rev. B 90, 075202), on each method's anharmonic curves. All take HSE06's electron–phonon coupling with the bands within 26 meV of the edge, uncorrected for the cell's charge, and a point charge's Sommerfeld factor at HSE06's harmonic mean mass. That analysis is by our own code. There is no spin–orbit coupling, dispersion term, vibrational entropy or narrowing of the gap by vibrations.", "lab_check": {"result": "This kind missed most of the marks that were set before it was compared with measurements. Only its levels passed. The figures are HSE06's, mostly for Si, Ge and GaN, and no gate oxide or silicon nitride was checked.", "levels": "Passed in HSE06 and DD-r²SCAN, and missed in the other two. 55 of 57 were found, and missed by 0.13 eV on average (10% of the gap), and by up to 0.67. DD-r²SCAN's missed by 0.13, HISS's by 0.18 and r²SCAN's by 0.28. Differences within a host missed by 0.14 eV, which is 90% of their mean size, though those over 0.2 eV had the right sign in 93% of pairs. The only three in oxides (Ga₂O₃ and ZnO) were all about 0.4 eV too shallow (34 to 71% of their depth). HSE06's gaps of GaN and AlN are 8% too narrow, and the other hybrids' 5 to 16% too wide. Oxides' gaps may be further off.", "relaxation_energies": "Missed. 20 were too large by 0.17 eV on average (53% of the measured mean), as an offset and not a factor, and the other hybrids' were larger still. In GaN about 0.07 eV of that comes from how the measured ones are defined. Changes within a host were good to 28%, and those over 0.1 eV had the right sign in 96% of pairs. Ten phonon energies were 37% too low, largely as they leave out the ions beyond the cell.", "light": "Missed. All 16 energies were too low, by 0.45 eV on average (17%; DD-r²SCAN's missed by 12% and HISS's by 11%) and by up to 1.3 in ZnO, though changes over 0.2 eV within a host all had the right sign. Ten widths in GaN were within 11% on average, but their order was unreliable.", "cross_sections": "Missed badly. 30 of 44 got a value. The 16 that release under three times their relaxation energy were off by a median factor of 10, and by up to 10⁵. The other 14 were off by a median factor of about 6,000, and by up to 10¹⁰ or more, nearly all too low, as were all 7 at attractive centres.", "barriers": "Missed. The cross-sections' own had a value for only 11, which missed by 0.02 eV on average, or as much as their size. Of the 16 classical barriers on the curves, 8 were under 0.1 eV, and the rest were 0.12 to 2.3 eV. So a high barrier or a small cross-section here doesn't show that the real capture is slow."}, "known_error": "A random sample, of 69 levels of 25 defects, was repeated in HSE06 in a cell about twice as large, at one k-point. In gaps over 2 eV the levels moved by 0.3% of the gap on average, the relaxation energies by 1.5% of their mean and the barriers by 5% of theirs. In narrower gaps those were 1.3%, 7% and 27%, the last mostly in a few cases. Cross-sections typically moved under twofold, but at worst by over 10⁵ (in Ge). By the later, fuller set of those repeats, about one in nine distances between the minima, and one in seven Huang–Rhys factors, moved by 10% or more. Searching 26 crossings in all coordinates changed their barriers by about 20% of their mean, and lowered 5 by over 0.1 eV. In a small cell, VASP's HSE06 repeated 172 sums of the two relaxation energies to 0.3% of their mean in the wider gaps, and to 0.5% in the narrower. In one more it ended in another electronic state, and was 55% higher. A barrier that rests on an extended curve is rough. Searching 61 defects again, with three times the random moves, found a lower state at 7 of their 183 stable charges (4%).", "definitions": "Q is the mass-weighted distance along the straight line from the higher charge's minimum (x = 0) to the lower's (x = 1). A charge's relaxation energy is its energy at the other's structure above its own minimum. Its phonon energy is from the cell's curvature along Q about that minimum, and its Huang–Rhys factor counts the phonons in its relaxation. A barrier on the curves is the least classical energy at which the two states meet, with the carrier at its band's edge. Tunnelling or a crossing off the line can make a real activation energy far lower, and a repulsive centre's field adds to it. Marcus's is (released − λ)²/4λ, for the mean relaxation energy λ, where the two are within twofold. A capture is inverted if it releases more than the final charge's relaxation energy. Light's energies are vertical ones, between the level and that band's edge. They're given where they lie in the gap and both charges keep the carrier on the defect, and don't show that it glows. A width is at half height, for a Gaussian. It takes one vibration along the line for all those in the cell, and so is narrower than they would give wherever soft and stiff ones both take part. A cross-section is for direct capture by many phonons alone, into one final structure, and is the coefficient over √(3kT/m), with the density-of-states mass. It leaves out capture through excited or hydrogen-like states, other vibrations, Auger capture and light, so a real one can be far larger. The carrier is taken to be in its band, though many oxides trap holes by themselves. A host's atom between the sites, with an empty site beside it, has sometimes just swung aside by about 1 Å, with its bonds whole. A small v is a vacancy.", "notes_with_values_in_HSE06_unless_they_name_another_method": ["Some of these results are doubtful; see the notes after them."], "band_gap_eV": {"HSE06": 1.35, "DD-r²SCAN": 1.35, "HISS": 1.72, "r²SCAN": 0.96}, "level_above_valence_band_eV": {"HSE06": 0.11, "DD-r²SCAN": 0.14, "HISS": 0.25, "r²SCAN": 0.01}, "distance_between_the_minima_u½Å": {"HSE06": 3.03, "DD-r²SCAN": 2.86, "HISS": 3.68, "r²SCAN": 2.19}, "longest_move_of_an_atom_Å": {"HSE06": 0.13, "DD-r²SCAN": 0.13, "HISS": 0.28, "r²SCAN": 0.1}, "part_of_each_relaxation_energy_from_ions_beyond_the_cell_eV": 0.01, "states": [{"charge": 1, "net_spin_μB": 2, "structure_in_HSE06": "One As lies on a 4-fold site of Ga, with 4 As at 2.46 to 2.47 Å. A 4-fold site of Ga is empty, 4.00 Å from the As.", "relaxation_is_a_rough_one_from_an_extended_curve_in": "HSE06 and DD-r²SCAN", "relaxation_energy_eV": {"HSE06": 0.13, "DD-r²SCAN": 0.11, "HISS": 0.19, "r²SCAN": 0.07}, "phonon_energy_meV": {"HSE06": 10, "DD-r²SCAN": 10, "HISS": 12, "r²SCAN": 10}, "Huang_Rhys_factor": {"HSE06": 11.0, "DD-r²SCAN": 9.9, "HISS": 15.0, "r²SCAN": 5.5}}, {"charge": 0, "net_spin_μB": 1, "structure_in_HSE06": "One As lies on a 4-fold site of Ga, with 4 As at 2.48 Å. A 4-fold site of Ga is empty, 3.96 Å from the As.", "relaxation_energy_eV": {"HSE06": 0.16, "DD-r²SCAN": 0.15, "HISS": 0.3, "r²SCAN": 0.09}, "phonon_energy_meV": {"HSE06": 12, "DD-r²SCAN": 12, "HISS": 14, "r²SCAN": 12}, "Huang_Rhys_factor": {"HSE06": 13.0, "DD-r²SCAN": 11.0, "HISS": 21.0, "r²SCAN": 6.8}}], "electron_capture": {"reaction": "As_Ga–v_Ga(+1) + e⁻ → As_Ga–v_Ga(0)", "centre": "attractive", "energy_released_eV": {"HSE06": 1.24, "DD-r²SCAN": 1.2, "HISS": 1.47, "r²SCAN": 0.95}, "barrier_rests_on_an_extended_curve_in": "HSE06, DD-r²SCAN, HISS and r²SCAN", "barrier_on_the_curves_eV": {"HSE06": "1.8 to over 2.5, by where the extension begins", "DD-r²SCAN": "1.9 to over 2.5, by where the extension begins", "HISS": 1.4, "r²SCAN": 2.16}, "Marcus's_barrier_eV": {"HSE06": 2.1, "DD-r²SCAN": 2.24, "HISS": 1.49, "r²SCAN": 2.47}, "emitted_light_eV": {"HSE06": 1.08, "DD-r²SCAN": 1.06, "HISS": 1.16, "r²SCAN": 0.86}, "its_width_at_0_K_eV": {"HISS": 0.14, "r²SCAN": 0.09}, "absorbed_light_that_frees_the_carrier_eV": {"HISS": 1.66}, "doubts_on_the_cross_section": "The coupling was taken at a minimum beyond the stretch over which the curves follow one orbital, so it may be another orbital's. An attractive centre often captures much faster through its hydrogen-like states.", "direct_multiphonon_cross_section_at_300_K_cm²": {"HISS": "under 1e-24", "r²SCAN": "under 1e-24"}, "in_HSE06": {"coupling_eV_per_u½Å": 0.0019, "coupling_taken_at": "As_Ga–v_Ga(+1)", "Sommerfeld_factor_at_300_K": 3.2}}, "hole_capture": {"reaction": "As_Ga–v_Ga(0) + h⁺ → As_Ga–v_Ga(+1)", "centre": "neutral", "energy_released_eV": {"HSE06": 0.11, "DD-r²SCAN": 0.14, "HISS": 0.25, "r²SCAN": 0.01}, "barrier_rests_on_an_extended_curve_in": "HSE06, DD-r²SCAN and HISS", "barrier_on_the_curves_eV": {"HSE06": 0.0, "DD-r²SCAN": 0.0, "HISS": 0.01, "r²SCAN": 0.02}, "Marcus's_barrier_eV": {"HSE06": 0.0, "DD-r²SCAN": 0.0, "HISS": 0.0, "r²SCAN": 0.02}, "emitted_light_eV": {"HISS": 0.06}, "absorbed_light_that_frees_the_carrier_eV": {"HSE06": 0.27, "DD-r²SCAN": 0.29, "HISS": 0.55, "r²SCAN": 0.1}, "doubts_on_the_cross_section": "The coupling was taken at a minimum beyond the stretch over which the curves follow one orbital, so it may be another orbital's. A value over 7.3e-14 cm² passes what s-wave scattering allows at 300 K, so it only shows that the capture is very fast.", "direct_multiphonon_cross_section_at_300_K_cm²": {"HSE06": 5.7e-14, "DD-r²SCAN": 7.1e-14, "HISS": 9.5e-14, "r²SCAN": 1.1e-14}, "its_range_among_the_hybrids_in_decades": 0.2, "in_HSE06": {"coupling_eV_per_u½Å": 0.021, "coupling_taken_at": "As_Ga–v_Ga(+1)", "Sommerfeld_factor_at_300_K": 1.0, "coefficient_at_300_K_cm³_per_s": 8.7e-07, "cross_section_cm²": {"150 K": 1.1e-13, "450 K": 3.9e-14}, "its_activation_energy_near_300_K_eV": -0.02}}, "agreement_between_methods": {"the_level_lies": {"in the gap's lower half": "HSE06, DD-r²SCAN, HISS and r²SCAN"}, "the_lower_barrier_on_the_curves_is": {"the hole's": "HISS and r²SCAN"}, "the_electron's_capture_is": {"inverted": "HSE06, DD-r²SCAN, HISS and r²SCAN"}, "the_hole's_capture_is": {"not inverted": "HSE06 and r²SCAN", "inverted": "DD-r²SCAN and HISS"}, "range_of_λ_among_the_hybrids_as_percent_of_its_mean": 69}, "atoms_in_HSE06": {"orbital_that_takes_the_carrier": "By Löwdin's projections at x = 0.5 and one k-point, which can make like atoms differ, it has 22% on As5 (mostly p) and 18% on As3 (mostly p), and 22% on the half of the atoms that is furthest from the defect.", "bonds_and_near_distances_that_change_most_Å_from_+1_to_0": ["As2–As3 3.643 → 3.475", "As2–As5 3.621 → 3.494", "As3–As5 3.633 → 3.554", "As3–Ga2 2.463 → 2.421", "Ga1–As5 2.444 → 2.406", "Ga1–As8 2.521 → 2.552", "As2–As1 2.456 → 2.483", "As10–Ga1 2.441 → 2.463", "As9–Ga2 2.458 → 2.479"], "shortest_distances_between_a_vacancy's_neighbours_Å": ["As–As 3.62 → 3.49 (4.01 in the perfect crystal)", "As–As 3.64 → 3.47 (4.01 in the perfect crystal)", "As–As 3.63 → 3.55 (4.01 in the perfect crystal)", "As–As 3.62 → 3.64 (4.01 in the perfect crystal)", "As–As 3.63 → 3.66 (4.01 in the perfect crystal)", "As–As 3.71 → 3.66 (4.01 in the perfect crystal)"], "columns": "atom | place at x = 0, in Å from the defect's middle | move to x = 1, in Å | moments at x = 0 and 1, in μB | Bader charges likewise", "nearest_atoms": ["As1 | -1.41 1.41 -0.03 | 0.02 -0.03 0.00 | 0.00 0.00 | 0.04 0.04", "As2 | 0.14 -0.14 -1.14 | 0.06 -0.03 0.00 | 0.03 0.02 | -0.33 -0.30", "As3 | 2.71 -2.71 -1.23 | -0.04 0.10 -0.02 | 0.28 0.04 | -0.63 -0.67", "As4 | 2.77 -0.14 1.34 | 0.03 0.07 0.05 | 0.35 0.43 | -0.59 -0.56", "As5 | 0.14 -2.77 1.34 | 0.06 0.11 -0.03 | 0.36 0.05 | -0.59 -0.64", "As6 | -2.87 2.87 -1.40 | 0.01 -0.01 0.01 | -0.01 0.00 | -0.54 -0.55", "As7 | -0.01 2.82 1.44 | -0.01 0.00 0.00 | 0.00 0.00 | -0.53 -0.54", "As8 | -2.82 0.01 1.44 | 0.01 -0.02 0.02 | 0.00 0.00 | -0.53 -0.53", "Ga1 | -1.29 -1.45 2.81 | 0.00 -0.09 0.02 | 0.03 0.00 | 0.78 0.77", "Ga2 | 4.19 -1.44 -2.73 | 0.01 -0.06 -0.03 | 0.03 0.00 | 0.79 0.78", "Ga3 | -1.36 -4.22 0.04 | 0.05 0.04 0.08 | 0.03 0.02 | 0.79 0.78", "As9 | 5.66 -0.01 -1.39 | -0.01 -0.02 -0.03 | 0.01 0.00 | -0.81 -0.81", "As10 | 0.01 -0.01 4.29 | -0.03 -0.02 0.00 | 0.00 0.00 | -0.81 -0.82"]}, "curves_in_HSE06": {"columns": "x | Q in u½Å | the cell's energy in eV above its own minimum, of As_Ga–v_Ga(+1) | of As_Ga–v_Ga(0). Brackets mark a point that the curve leaves out, as one charge's electrons are changing their state there or before it, and a dash one that wasn't obtained.", "points": ["-4.36 | -13.22 | 2.603 | –", "-3.27 | -9.92 | 1.417 | –", "-2.19 | -6.65 | 0.612 | –", "-1.10 | -3.35 | 0.150 | (0.361)", "0.00 | 0.00 | 0.000 | (0.145)", "0.25 | 0.76 | 0.007 | 0.087", "0.50 | 1.52 | 0.028 | 0.039", "0.75 | 2.27 | 0.062 | 0.010", "1.00 | 3.03 | (0.107) | 0.000", "1.94 | 5.89 | (0.361) | 0.144", "2.92 | 8.85 | (0.844) | 0.604", "3.91 | 11.86 | – | 1.403", "4.95 | 15.01 | – | 2.601"]}, "host_crystal": {"primitive_cell_Å": ["2.8340 -2.8341 0.0000", "-2.8340 0.0000 -2.8340", "2.8340 2.8341 0.0000"], "supercell_matrix": [[3, 6, 3], [3, 0, 3], [3, 0, -3]], "nearest_image_Å": 17, "means_over_directions_in_r²SCAN": {"optical_permittivity": 11.67, "static_permittivity": 13.6, "mean_longitudinal_optical_phonon_meV": 36}, "masses_of_one_band_and_valley_in_HSE06": {"electron": {"density_of_states": 0.061, "harmonic_mean": 0.061}, "hole": {"density_of_states": 0.58, "harmonic_mean": 0.13}}}, "notes_on_the_results": {"notes_with_values_in_HSE06_unless_they_name_another_method": ["The search for starts, in HSE06 or r²SCAN, met a state well under its own lowest As_Ga–v_Ga(+1), at this charge or another, in which the host had rearranged further or another defect had formed. That state wasn't taken as a start.", "In the search for starts As_Ga–v_Ga(+1) had another spin within 0.1 eV, so its spin is undecided.", "In HSE06 and DD-r²SCAN the range of the electron's barrier includes an extension from a point at which two orbitals seem to mix, which tends to be too high.", "In HSE06 and DD-r²SCAN the carrier changes its orbital on the defect between the minima. The curves keep to one orbital, so barriers beyond that change are less sure.", "In r²SCAN part of the carrier's orbital lies far from the defect's middle, so its values may depend on the cell's size.", "In this host bonds that should be equal can come out slightly unequal. "]}, "run_times": ["HSE06 relaxation and search for lower electronic states in our DFT code, 3 runs (215 atoms): 29 to 48 s each on one H100.", "HSE06 in our DFT code: both charges' relaxations, the points of both curves, and the searches for lower electronic states (215 atoms): 338 s on one H100.", "HSE06 relaxation of the perfect supercell, and band edges in the primitive cell, in our DFT code (216 atoms): 13 s on one H200.", "HSE06 electron–phonon couplings with the band edges in our DFT code (215 atoms): 231 s on one H100.", "DD-r²SCAN in our DFT code: both charges' relaxations, the points of both curves, and the searches for lower electronic states (215 atoms): 372 s on one H100.", "DD-r²SCAN relaxation of the perfect supercell, and band edges in the primitive cell, in our DFT code (216 atoms): 17 s on one H100.", "HISS in our DFT code: both charges' relaxations, the points of both curves, and the searches for lower electronic states (215 atoms): 359 s on one H100.", "HISS relaxation of the perfect supercell, and band edges in the primitive cell, in our DFT code (216 atoms): 24 s on one H100.", "r²SCAN in our DFT code: both charges' relaxations, the points of both curves, and the searches for lower electronic states (215 atoms): 2,442 s on 32 vCPUs (AMD EPYC 9755).", "r²SCAN relaxation of the perfect supercell, and band edges in the primitive cell, in our DFT code (216 atoms): 34 s on 32 vCPUs (AMD EPYC)."]}